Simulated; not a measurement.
{"formula": "FeCo3", "space_group": "P2_1/m", "property": "plasma frequency and Fermi velocity", "method": {"name": "r²SCAN", "program": "The DFT code and BoltzTraP2 26.3.1", "known_error": "In our tests on 28 metals, its plasma frequencies missed the measured ones by 13% in the median and were mostly too high, most of all in the magnets Fe and FeSn, at 1.7 and 2.6 times the measured."}, "notes": ["These are the figures of the magnetic order that is given, and can change much with that order.", "The remaining notes are on the crystal's structure and ground state.", "r²SCAN puts the magnetic metals Cr, Fe and Co too low in energy beside many of their compounds, so one that has been made can seem unstable, most of all where that element is among its competing phases.", "r²SCAN can give a metal moments that are too large, or that the real one lacks, and can choose the wrong order."], "caution": "Some of these results are doubtful; see the notes after them.", "values": {"plasma_frequency_eV": null, "rms_fermi_velocity_1e5_m_per_s": null, "resistivity_times_mean_free_path_1e-16_ohm_m2": null, "spin_polarisation_of_current_percent": null}, "structure": {"cell": {"a": 4.673, "b": 3.982, "c": 4.884, "beta": 100.17}, "sites": [["Fe", "2e", 0.1295, 0.25, 0.4352], ["Co", "2e", 0.1264, 0.25, 0.9371], ["Co", "2e", 0.6243, 0.25, 0.6888], ["Co", "2e", 0.6293, 0.25, 0.1847]], "relaxed_in": "r²SCAN", "starting_structure": "a calculated one from the Alexandria database"}, "ground_state": {"method": "r²SCAN", "program": "dft", "energy_above_hull_meV_per_atom": 36, "magnetic_order": "ferromagnetic"}, "notes_on_the_results": {"notes": ["The sums over the Fermi surface are at 300 K, without spin–orbit coupling. The plasma frequency is Drude's, unscreened. All electrons are taken to have one mean free path λ, which isn't calculated. Correlations that make electrons heavier are left out. The figures below failed a check, so they are only a guide, and aren't given as values.", "The plasma frequency is 7.38 eV along c, 7.23 normal to the bc plane and 7.10 along b, with a root mean square of 7.24. The root-mean-square velocity is 5.42 × 10⁵ m/s.", "The resistivity times λ is 5.95 × 10⁻¹⁶ Ω m² at 6° from the normal to the ab plane, 6.99 at 6° from a and 7.56 along b, with a harmonic mean of 6.77.", "The mean plasma frequency is 6.44 eV for the majority spin and 3.31 eV for the minority spin, which add in squares. In these sums the two spins have 0.13 and 0.63 states per eV and atom, with root-mean-square velocities of 11.6 and 2.73 × 10⁵ m/s. With one relaxation time, the current's spin polarisation is 58%, in favour of the majority spin.", "These figures fail our check of the slopes at some points, where the interpolated ones are about 7% too shallow."]}, "run_times": {"this_property": ["r²SCAN single point with band energies, 51 runs (8 atoms, 960 k-points, spin-polarised): from 21 s (bands at 420 k-points) to 36 s (bands at 320 k-points) on 16 vCPUs (AMD EPYC), summing to 24 min.", "BoltzTraP2, band interpolation and Boltzmann transport, 3 runs (8 atoms, 18 bands): from 32 s (248 irreducible k-points) to 40 s (1,680 irreducible k-points) on 4 vCPUs (AMD EPYC), summing to 1.9 min.", "BoltzTraP2, band interpolation and Boltzmann transport, 2 runs (8 atoms, 18 bands): 72 s (4,630 irreducible k-points) and 7.6 min (12,633 irreducible k-points) on 32 vCPUs.", "Together these used 11 vCPU-hours."]}}